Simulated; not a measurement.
{"formula": "YSc5S6", "space_group": "C2/m", "property": "band gap", "method": {"name": "HSE06, without phonons or spin–orbit coupling", "program": "dft", "known_error": "In our tests HSE06 closed several narrow gaps, of up to 0.3 eV, and an optical one of 0.75 eV. A zero can also be false where the real crystal has a lower symmetry."}, "notes": ["The calculation keeps the crystal's symmetry, so it could miss a gap that needs orbitals or charges to order, or atoms to pair."], "structure": {"cell": {"a": 6.453, "b": 11.167, "c": 6.453, "beta": 109.48}, "sites": [["Y", "2a", 0, 0, 0], ["Sc", "2d", 0, 0.5, 0.5], ["Sc", "4g", 0, 0.3348, 0], ["Sc", "4h", 0, 0.1622, 0.5], ["S", "4i", 0.2577, 0, 0.7457], ["S", "8j", 0.2433, 0.3283, 0.7439]], "relaxed_in": "r²SCAN", "starting_structure": "a calculated one from the Alexandria database"}, "values": {"band_gap_eV": 0.0}, "ground_state": {"method": "r²SCAN", "program": "dft", "energy_above_hull_meV_per_atom": 25, "band_gap_eV": 0.0, "magnetic_order": "none"}, "run_times": {"this_property": ["HSE06 single point with band energies (12 atoms, 84 k-points, bands at 13 k-points): 30 s on 16 vCPUs (AMD EPYC)."]}}